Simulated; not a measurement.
{"material": "YSe on O-terminated diamond(111)", "family": "contacts to diamond", "design": {"semiconductor": "diamond", "face": "(111)", "contact": "YSe", "termination": "O"}, "name": "YSe on O-terminated diamond(111)", "semiconductor": "diamond", "semiconductor_face": "(111)", "contact": "YSe", "contact_structure": "relaxed from COD 1538958", "contact_space_group": "Fm-3m", "spin": "none, so any magnetic order is left out", "terminating_element": "O", "segregated_element": null, "method": "Periodic cells of alternating semiconductor and contact, each with two interfaces and its own orientation of the contact, which takes the strain. The learned potential PET-MAD chose each cell's endings and arrangement. Our DFT code then relaxed all but the semiconductor's middle in r²SCAN (PAW, 480 eV). A barrier joins r²SCAN's Fermi level to the bulk's HSE06 band edges through the electrostatic potential in that middle, with spin–orbit coupling in the valence edge. It and the interface energy are means of the cell's two interfaces. The interface energy is against the bulk semiconductor and the strained contact, whose strain energy is the learned potential's, at the chemical potentials given, which are in the middle of any range that is left free, and against the pure element for any added atoms. That with no reservoir has each cell at the potentials that favour it least, of those that the two crystals allow. A relaxation has settled once its forces are under 0.12 eV/Å and the next step promises under 0.03 eV, or once they are under 0.35 eV/Å and two steps have gained under 0.03 eV.", "check_against_measurements": {"summary": "This method failed its comparison with measurements on such contacts. Against published hole barriers of 38 contacts on bare or terminated diamond, it was 0.62 eV off (root mean square), and 0.31 eV too high on average. The difference between two contacts or terminations was 0.66 eV off, which ties with the 0.67 eV of predicting none. Compounds and interface energies are unchecked. That comparison came before terminated faces were made to keep their order, and a rerun of most of those cases was no better. The calculated gap is 5.30 eV, against a measured 5.47 (as quoted by Baumann and Nemanich, Journal of Applied Physics 83, 2072, 1998). So these values are this method's, and aren't known to be a real contact's.", "properties": {}}, "notes": ["the interface energy includes the added atoms' binding, against their own gas or crystal, so it can be negative", "every interface is clean and at 0 K; the search lets the outer 3 to 4 Å of each crystal mix, which for a reactive metal can take up most or all of the contact, as that may be only 11 Å thick", "the search is short and can miss the lowest arrangement, and the barriers have no image lowering or band bending", "the k-mesh is shifted to leave out the zone's centre, so states at a band's very edge aren't sampled; a negative barrier means that the Fermi level lies in the band, and its size is rough", "VASP supplied the band edges' small steps from the k-mesh to the true extrema, and the spin–orbit shift", "each face has one terminating atom for each of its outer atoms, and the search favoured arrangements that keep that layer on it under the contact"], "electron_barrier_eV": 4.26, "hole_barrier_eV": 1.03, "hse06_band_gap_eV": 5.3, "interface_energy_J_per_m2": -5.76, "interface_energy_with_no_reservoir_J_per_m2": -4.49, "values_are": "means over the cells", "cells_without_a_result": 0, "barrier_standard_error_eV": 0.37, "barrier_standard_error_is": "from the 0.52 eV by which such a contact's cells usually scatter", "chemical_potentials_against_the_elements_eV": {"C": 0.0, "Y": -2.03, "Se": -2.03}, "cells": [{"contact_face": "(111)", "contact_strains_percent": [-5.6, -5.6], "area_angstrom2": 38.4, "formula": "C154O14Se12Y15", "electron_barrier_eV": 4.26, "hole_barrier_eV": 1.04, "interface_energy_J_per_m2": -5.76, "k_mesh": [6, 6, 1], "largest_force_eV_per_angstrom": 0.315, "relaxation_settled": true, "thickest_mixed_layer_angstrom": 0.0, "contact_atoms": 27, "contact_atoms_over_3.6_angstrom_from_the_semiconductors": 21, "structure_from_the_learned_potential": {"lattice_angstrom": [[-1.259, 6.541, 0.0], [-5.035, -4.361, 0.0], [1.236, -0.738, 41.37]], "species": ["Se", "Se", "Se", "Y", "Y", "Y", "O", "O", "O", "O", "O", "O", "O", "C", "C", "C", "C", "C", "C", "C", "C", "C", "C", "C", "C", "C", "C", "C", "C", "C", "C", "C", "C", "C", "C", "C", "C", "C", "C", "C", "C", "C", "C", "C", "C", "C", "C", "C", "C", "C", "C", "C", "C", "C", "C", "C", "C", "C", "C", "C", "C", "C", "C", "C", "C", "C", "C", "C", "C", "C", "C", "C", "C", "C", "C", "C", "C", "C", "C", "C", "C", "C", "C", "C", "C", "C", "C", "C", "C", "C", "C", "C", "C", "C", "C", "C", "C", "C", "C", "C", "C", "C", "C", "C", "C", "C", "C", "C", "C", "C", "C", "C", "C", "C", "C", "C", "C", "C", "C", "C", "C", "C", "C", "C", "C", "C", "C", "C", "C", "C", "C", "C", "C", "C", "C", "C", "C", "C", "C", "C", "C", "C", "C", "C", "C", "C", "C", "C", "C", "C", "C", "C", "C", "C", "C", "C", "C", "C", "C", "C", "C", "C", "C", "C", "C", "C", "C", "O", "O", "O", "O", "O", "O", "O", "Y", "Y", "Y", "Se", "Se", "Se", "Y", "Y", "Y", "Se", "Se", "Se", "Y", "Y", "Y", "Se", "Se", "Se", "Y", "Y", "Y"], "cartesian_positions_angstrom": [[-1.253, 0.73, -15.406], [-5.03, 0.006, -15.413], [-3.773, 3.637, -15.28], [-1.906, 5.258, -13.299], [-4.852, -2.095, -13.299], [-3.3, 1.208, -13.297], [-5.028, -0.001, -12.138], [-1.357, 2.154, -11.964], [-4.998, -4.256, -11.967], [-2.436, -0.078, -11.966], [-2.552, 4.252, -11.815], [-3.655, -2.163, -11.816], [-3.848, 2.271, -11.814], [-5.035, 0.001, -10.65], [-1.289, 2.177, -10.566], [-5.021, -4.33, -10.571], [-2.487, -0.022, -10.57], [-3.746, -2.175, -10.482], [-2.527, 4.337, -10.48], [-3.786, 2.199, -10.48], [-3.773, 0.711, -10.061], [-5.04, -1.446, -10.06], [-1.246, 5.093, -10.064], [-1.251, 0.729, -10.044], [-5.035, 2.914, -9.97], [-2.518, 2.901, -9.961], [-2.508, -1.45, -9.965], [-3.776, 0.712, -8.499], [-1.241, 5.09, -8.503], [-1.254, 0.726, -8.493], [-5.042, -1.441, -8.497], [-5.041, 2.909, -8.462], [-2.51, 2.891, -8.456], [-2.508, -1.447, -8.457], [-1.258, 3.638, -7.963], [-5.03, 1.448, -7.966], [-2.515, 1.44, -7.965], [-3.776, -0.727, -7.96], [-1.244, -0.726, -7.966], [-5.039, -2.901, -7.969], [-3.77, 3.631, -7.952], [-1.254, 3.638, -6.419], [-5.033, 1.449, -6.424], [-2.518, 1.442, -6.423], [-3.778, -0.728, -6.419], [-1.247, -0.724, -6.423], [-5.036, -2.903, -6.428], [-3.767, 3.633, -6.421], [-2.513, -0.007, -5.91], [-1.258, 2.179, -5.912], [-2.511, 4.365, -5.902], [-3.771, -2.184, -5.907], [-5.029, -4.358, -5.907], [-5.032, -0.0, -5.904], [-3.775, 2.177, -5.913], [-2.518, -0.003, -4.371], [-1.262, 2.18, -4.37], [-2.515, 4.367, -4.365], [-5.035, 0.0, -4.366], [-3.769, 2.178, -4.373], [-5.031, -4.354, -4.367], [-3.778, -2.182, -4.368], [-5.034, -1.456, -3.854], [-1.256, 5.094, -3.855], [-3.775, 0.726, -3.85], [-5.028, 2.907, -3.855], [-1.259, 0.725, -3.854], [-2.515, 2.912, -3.853], [-2.52, -1.456, -3.854], [-5.036, -1.454, -2.313], [-1.259, 5.088, -2.313], [-3.777, 0.727, -2.313], [-5.036, 2.907, -2.313], [-1.259, 0.727, -2.313], [-2.518, 2.907, -2.313], [-2.518, -1.454, -2.313], [-3.777, -0.727, -1.799], [-5.036, 1.454, -1.799], [-2.518, 1.454, -1.799], [-3.777, 3.634, -1.799], [-5.036, -2.907, -1.799], [-1.259, 3.634, -1.799], [-1.259, -0.727, -1.799], [-3.777, -0.727, -0.257], [-5.036, 1.454, -0.257], [-2.518, 1.454, -0.257], [-3.777, 3.634, -0.257], [-5.036, -2.907, -0.257], [-1.259, 3.634, -0.257], [-1.259, -0.727, -0.257], [-2.518, 0.0, 0.257], [-3.777, 2.18, 0.257], [-1.259, 2.18, 0.257], [-2.518, 4.361, 0.257], [-3.777, -2.18, 0.257], [-5.036, 0.0, 0.257], [-1.259, 6.541, 0.257], [-2.518, 0.0, 1.799], [-3.777, 2.18, 1.799], [-1.259, 2.18, 1.799], [-2.518, 4.361, 1.799], [-3.777, -2.18, 1.799], [-5.036, 0.0, 1.799], [-1.259, 6.541, 1.799], [-1.259, 0.727, 2.313], [-2.518, 2.907, 2.313], [-5.036, -1.454, 2.313], [-1.259, 5.088, 2.313], [-2.518, -1.454, 2.313], [-3.777, 0.727, 2.313], [-5.036, 2.907, 2.313], [-1.26, 0.729, 3.852], [-2.518, 2.906, 3.854], [-5.038, -1.454, 3.855], [-1.254, 5.091, 3.855], [-2.512, -1.456, 3.854], [-3.773, 0.722, 3.852], [-5.033, 2.905, 3.856], [-2.518, 1.452, 4.364], [-3.776, 3.631, 4.371], [-5.028, 1.45, 4.368], [-3.774, -0.732, 4.362], [-1.255, -0.725, 4.364], [-1.262, 3.638, 4.368], [-5.036, -2.908, 4.365], [-3.773, -0.726, 5.9], [-5.024, 1.447, 5.906], [-3.77, 3.634, 5.911], [-2.511, 1.451, 5.903], [-1.26, -0.727, 5.902], [-1.254, 3.636, 5.909], [-5.029, -2.908, 5.905], [-3.772, -2.176, 6.416], [-6.288, 2.174, 6.408], [-5.026, -0.004, 6.421], [-2.518, -0.003, 6.421], [-3.766, 2.176, 6.417], [-1.253, 2.184, 6.419], [-2.518, 4.361, 6.419], [-6.29, 2.179, 7.936], [-3.776, -2.178, 7.958], [-5.031, 0.002, 7.961], [-2.513, -0.001, 7.963], [-2.527, 4.361, 7.959], [-3.767, 2.176, 7.959], [-1.255, 2.188, 7.962], [-5.027, 2.904, 8.451], [-1.253, 0.734, 8.455], [-1.266, 5.083, 8.451], [-2.516, 2.91, 8.483], [-3.764, 0.717, 8.49], [-2.531, -1.455, 8.491], [-5.029, -1.441, 8.492], [-1.256, 0.735, 9.964], [-5.027, 2.9, 9.96], [-1.268, 5.087, 9.96], [-2.515, 2.908, 10.036], [-3.763, 0.722, 10.054], [-2.533, -1.46, 10.054], [-5.034, -1.442, 10.056], [-5.017, -2.93, 10.475], [-1.252, -0.704, 10.47], [-5.061, 1.448, 10.472], [-2.482, 1.462, 10.567], [-3.786, 3.602, 10.565], [-1.279, 3.66, 10.565], [-3.778, -0.727, 10.644], [-4.958, -3.0, 11.811], [-1.217, -0.616, 11.806], [-5.153, 1.436, 11.806], [-2.412, 1.475, 11.964], [-3.812, 3.535, 11.961], [-1.327, 3.715, 11.962], [-3.776, -0.726, 12.134], [-5.514, -1.937, 13.293], [-3.964, 1.374, 13.292], [-3.131, 4.926, 13.292], [-6.304, 2.176, 15.284], [-3.787, -0.73, 15.412], [-2.527, 2.906, 15.403], [-5.902, 0.038, 17.167], [-4.656, 3.596, 17.166], [-2.066, 0.716, 17.165], [-4.188, 1.441, 18.905], [-2.968, 5.072, 18.905], [-5.469, -2.162, 18.905], [-2.532, 2.902, 20.697], [-6.308, 2.175, 20.669], [-3.79, -0.731, 20.683], [-5.873, 0.008, 22.464], [-4.652, 3.638, 22.464], [-2.11, 0.7, 22.465], [-4.184, 1.481, 24.2], [-2.94, 5.038, 24.2], [-5.516, -2.178, 24.202]]}, "structure_relaxed_in_r2scan": {"lattice_angstrom": [[-1.259, 6.541, 0.0], [-5.035, -4.361, 0.0], [1.237, -0.729, 41.475]], "species": ["Se", "Se", "Se", "Y", "Y", "Y", "O", "O", "O", "O", "O", "O", "O", "C", "C", "C", "C", "C", "C", "C", "C", "C", "C", "C", "C", "C", "C", "C", "C", "C", "C", "C", "C", "C", "C", "C", "C", "C", "C", "C", "C", "C", "C", "C", "C", "C", "C", "C", "C", "C", "C", "C", "C", "C", "C", "C", "C", "C", "C", "C", "C", "C", "C", "C", "C", "C", "C", "C", "C", "C", "C", "C", "C", "C", "C", "C", "C", "C", "C", "C", "C", "C", "C", "C", "C", "C", "C", "C", "C", "C", "C", "C", "C", "C", "C", "C", "C", "C", "C", "C", "C", "C", "C", "C", "C", "C", "C", "C", "C", "C", "C", "C", "C", "C", "C", "C", "C", "C", "C", "C", "C", "C", "C", "C", "C", "C", "C", "C", "C", "C", "C", "C", "C", "C", "C", "C", "C", "C", "C", "C", "C", "C", "C", "C", "C", "C", "C", "C", "C", "C", "C", "C", "C", "C", "C", "C", "C", "C", "C", "C", "C", "C", "C", "C", "C", "C", "C", "O", "O", "O", "O", "O", "O", "O", "Y", "Y", "Y", "Se", "Se", "Se", "Y", "Y", "Y", "Se", "Se", "Se", "Y", "Y", "Y", "Se", "Se", "Se", "Y", "Y", "Y"], "cartesian_positions_angstrom": [[-1.262, 0.735, -15.44], [-5.042, 0.003, -15.437], [-3.787, 3.644, -15.288], [-1.907, 5.278, -13.31], [-4.881, -2.093, -13.307], [-3.298, 1.186, -13.308], [-5.045, 0.004, -12.125], [-1.37, 2.161, -11.967], [-5.0, -4.266, -11.967], [-2.453, -0.085, -11.971], [-2.563, 4.26, -11.834], [-3.679, -2.164, -11.829], [-3.853, 2.258, -11.829], [-5.036, -0.011, -10.638], [-1.287, 2.167, -10.575], [-5.021, -4.34, -10.575], [-2.496, -0.034, -10.575], [-3.753, -2.187, -10.495], [-2.524, 4.33, -10.5], [-3.789, 2.185, -10.497], [-3.78, 0.715, -10.061], [-5.052, -1.452, -10.059], [-1.255, 5.094, -10.058], [-1.264, 0.727, -10.043], [-5.044, 2.911, -9.978], [-2.524, 2.899, -9.978], [-2.517, -1.452, -9.98], [-3.784, 0.71, -8.497], [-1.251, 5.09, -8.495], [-1.262, 0.724, -8.492], [-5.049, -1.446, -8.498], [-5.046, 2.903, -8.465], [-2.516, 2.899, -8.463], [-2.518, -1.449, -8.465], [-1.259, 3.64, -7.968], [-5.036, 1.448, -7.97], [-2.524, 1.445, -7.969], [-3.787, -0.73, -7.97], [-1.256, -0.727, -7.97], [-5.043, -2.901, -7.972], [-3.781, 3.634, -7.954], [-1.263, 3.635, -6.426], [-5.036, 1.45, -6.428], [-2.521, 1.449, -6.424], [-3.783, -0.731, -6.428], [-1.258, -0.725, -6.427], [-5.042, -2.902, -6.429], [-3.777, 3.632, -6.422], [-2.522, -0.002, -5.911], [-1.262, 2.181, -5.911], [-2.52, 4.362, -5.912], [-3.778, -2.184, -5.91], [-5.036, -4.358, -5.911], [-5.039, -0.002, -5.909], [-3.778, 2.179, -5.911], [-2.521, -0.001, -4.368], [-1.263, 2.183, -4.369], [-2.518, 4.364, -4.371], [-5.038, -0.002, -4.367], [-3.779, 2.175, -4.371], [-5.033, -4.358, -4.367], [-3.78, -2.179, -4.369], [-5.037, -1.456, -3.853], [-1.26, 5.089, -3.854], [-3.779, 0.725, -3.852], [-5.032, 2.909, -3.855], [-1.26, 0.728, -3.856], [-2.523, 2.909, -3.857], [-2.519, -1.456, -3.855], [-5.036, -1.454, -2.313], [-1.259, 5.088, -2.313], [-3.777, 0.727, -2.313], [-5.036, 2.907, -2.313], [-1.259, 0.727, -2.313], [-2.518, 2.907, -2.313], [-2.518, -1.454, -2.313], [-3.777, -0.727, -1.799], [-5.036, 1.454, -1.799], [-2.518, 1.454, -1.799], [-3.777, 3.634, -1.799], [-5.036, -2.907, -1.799], [-1.259, 3.634, -1.799], [-1.259, -0.727, -1.799], [-3.777, -0.727, -0.257], [-5.036, 1.454, -0.257], [-2.518, 1.454, -0.257], [-3.777, 3.634, -0.257], [-5.036, -2.907, -0.257], [-1.259, 3.634, -0.257], [-1.259, -0.727, -0.257], [-2.518, 0.0, 0.257], [-3.777, 2.18, 0.257], [-1.259, 2.18, 0.257], [-2.518, 4.361, 0.257], [-3.777, -2.18, 0.257], [-5.036, 0.0, 0.257], [-1.259, 6.541, 0.257], [-2.518, 0.0, 1.799], [-3.777, 2.18, 1.799], [-1.259, 2.18, 1.799], [-2.518, 4.361, 1.799], [-3.777, -2.18, 1.799], [-5.036, 0.0, 1.799], [-1.259, 6.541, 1.799], [-1.259, 0.727, 2.313], [-2.518, 2.907, 2.313], [-5.036, -1.454, 2.313], [-1.259, 5.088, 2.313], [-2.518, -1.454, 2.313], [-3.777, 0.727, 2.313], [-5.036, 2.907, 2.313], [-1.26, 0.727, 3.856], [-2.519, 2.907, 3.856], [-5.04, -1.455, 3.853], [-1.258, 5.09, 3.854], [-2.516, -1.453, 3.853], [-3.778, 0.727, 3.854], [-5.038, 2.909, 3.854], [-2.519, 1.453, 4.375], [-3.778, 3.634, 4.371], [-5.034, 1.456, 4.372], [-3.778, -0.73, 4.364], [-1.258, -0.728, 4.374], [-1.26, 3.637, 4.371], [-5.036, -2.906, 4.372], [-3.775, -0.727, 5.905], [-5.03, 1.454, 5.914], [-3.78, 3.634, 5.915], [-2.513, 1.451, 5.917], [-1.262, -0.728, 5.914], [-1.257, 3.635, 5.914], [-5.037, -2.901, 5.912], [-3.78, -2.176, 6.433], [-6.293, 2.183, 6.418], [-5.03, -0.0, 6.433], [-2.519, -0.004, 6.432], [-3.767, 2.177, 6.432], [-1.257, 2.186, 6.432], [-2.521, 4.359, 6.43], [-6.29, 2.181, 7.953], [-3.776, -2.181, 7.975], [-5.03, 0.0, 7.976], [-2.514, -0.001, 7.974], [-2.526, 4.36, 7.974], [-3.771, 2.172, 7.974], [-1.253, 2.189, 7.973], [-5.025, 2.907, 8.474], [-1.257, 0.738, 8.474], [-1.264, 5.083, 8.472], [-2.516, 2.908, 8.492], [-3.765, 0.718, 8.502], [-2.531, -1.453, 8.5], [-5.028, -1.441, 8.5], [-1.255, 0.736, 9.988], [-5.028, 2.902, 9.986], [-1.262, 5.086, 9.987], [-2.515, 2.908, 10.042], [-3.763, 0.724, 10.065], [-2.524, -1.459, 10.065], [-5.035, -1.444, 10.063], [-5.024, -2.913, 10.507], [-1.255, -0.696, 10.506], [-5.061, 1.46, 10.503], [-2.493, 1.47, 10.583], [-3.791, 3.613, 10.581], [-1.284, 3.666, 10.582], [-3.781, -0.719, 10.646], [-4.964, -2.983, 11.839], [-1.224, -0.625, 11.84], [-5.13, 1.429, 11.836], [-2.408, 1.477, 11.976], [-3.806, 3.535, 11.974], [-1.327, 3.718, 11.979], [-3.77, -0.728, 12.133], [-5.522, -1.913, 13.318], [-3.933, 1.368, 13.317], [-3.138, 4.9, 13.318], [-6.292, 2.172, 15.29], [-3.778, -0.729, 15.443], [-2.522, 2.903, 15.446], [-5.895, 0.043, 17.185], [-4.665, 3.602, 17.19], [-2.059, 0.711, 17.188], [-4.202, 1.456, 18.959], [-2.973, 5.07, 18.95], [-5.488, -2.156, 18.952], [-2.513, 2.9, 20.759], [-6.328, 2.187, 20.714], [-3.791, -0.727, 20.737], [-5.868, 0.016, 22.525], [-4.638, 3.631, 22.516], [-2.095, 0.702, 22.523], [-4.177, 1.485, 24.287], [-2.946, 5.045, 24.293], [-5.523, -2.166, 24.29]]}}, {"contact_face": "(111)", "contact_strains_percent": [-5.6, -5.6], "area_angstrom2": 38.4, "formula": "C154O14Se12Y15", "electron_barrier_eV": 4.26, "hole_barrier_eV": 1.03, "interface_energy_J_per_m2": -5.75, "k_mesh": [6, 6, 1], "largest_force_eV_per_angstrom": 0.302, "relaxation_settled": true, "thickest_mixed_layer_angstrom": 0.0, "contact_atoms": 27, "contact_atoms_over_3.6_angstrom_from_the_semiconductors": 21, "structure_from_the_learned_potential": {"lattice_angstrom": [[-1.259, 6.541, 0.0], [-5.035, -4.361, 0.0], [-1.233, 0.687, 41.379]], "species": ["Se", "Se", "Se", "Y", "Y", "Y", "O", "O", "O", "O", "O", "O", "O", "C", "C", "C", "C", "C", "C", "C", "C", "C", "C", "C", "C", "C", "C", "C", "C", "C", "C", "C", "C", "C", "C", "C", "C", "C", "C", "C", "C", "C", "C", "C", "C", "C", "C", "C", "C", "C", "C", "C", "C", "C", "C", "C", "C", "C", "C", "C", "C", "C", "C", "C", "C", "C", "C", "C", "C", "C", "C", "C", "C", "C", "C", "C", "C", "C", "C", "C", "C", "C", "C", "C", "C", "C", "C", "C", "C", "C", "C", "C", "C", "C", "C", "C", "C", "C", "C", "C", "C", "C", "C", "C", "C", "C", "C", "C", "C", "C", "C", "C", "C", "C", "C", "C", "C", "C", "C", "C", "C", "C", "C", "C", "C", "C", "C", "C", "C", "C", "C", "C", "C", "C", "C", "C", "C", "C", "C", "C", "C", "C", "C", "C", "C", "C", "C", "C", "C", "C", "C", "C", "C", "C", "C", "C", "C", "C", "C", "C", "C", "C", "C", "C", "C", "C", "C", "O", "O", "O", "O", "O", "O", "O", "Y", "Y", "Y", "Se", "Se", "Se", "Y", "Y", "Y", "Se", "Se", "Se", "Y", "Y", "Y", "Se", "Se", "Se", "Y", "Y", "Y"], "cartesian_positions_angstrom": [[-3.796, 3.654, -15.407], [-5.059, 0.022, -15.414], [-1.28, 0.744, -15.289], [-3.151, -0.867, -13.301], [-5.236, 2.12, -13.302], [-1.74, 3.152, -13.3], [-5.035, 0.003, -12.115], [-3.692, 2.205, -11.975], [-3.796, -2.266, -11.972], [-2.576, 4.425, -11.964], [-1.187, 2.083, -11.817], [-0.121, -0.01, -11.809], [-2.46, 0.108, -11.815], [-5.03, 0.001, -10.636], [-3.745, 2.189, -10.576], [-3.782, -2.206, -10.574], [-2.537, 4.385, -10.57], [-1.243, 2.158, -10.482], [-0.026, -0.001, -10.477], [-2.502, 0.024, -10.482], [-5.025, -1.453, -10.045], [-1.259, 5.078, -10.042], [-3.777, 0.737, -10.044], [-2.511, 2.917, -10.021], [-2.526, -1.452, -10.02], [-5.028, 2.901, -10.022], [-1.258, 0.727, -9.922], [-5.026, -1.446, -8.494], [-1.253, 5.075, -8.493], [-3.79, 0.731, -8.493], [-2.519, 2.914, -8.481], [-2.521, -1.456, -8.48], [-5.03, 2.908, -8.482], [-1.256, 0.729, -8.435], [-3.78, -0.723, -7.966], [-5.037, 1.452, -7.964], [-1.252, 3.635, -7.966], [-1.255, -0.735, -7.957], [-2.525, 1.457, -7.956], [-5.026, -2.901, -7.949], [-3.777, 3.635, -7.958], [-3.771, -0.725, -6.423], [-5.04, 1.456, -6.42], [-1.257, -0.736, -6.421], [-1.258, 3.635, -6.422], [-2.526, 1.453, -6.419], [-5.038, -2.899, -6.412], [-3.78, 3.638, -6.42], [-6.298, 2.183, -5.91], [-1.267, 2.185, -5.905], [-5.032, -0.0, -5.912], [-2.514, -0.002, -5.906], [-3.778, 2.184, -5.908], [-3.778, -2.178, -5.906], [-2.52, 4.357, -5.904], [-5.038, -0.002, -4.371], [-2.521, 0.005, -4.367], [-0.001, -0.002, -4.37], [-2.517, 4.358, -4.366], [-1.261, 2.184, -4.366], [-3.773, -2.178, -4.368], [-3.782, 2.18, -4.37], [-5.033, -1.454, -3.854], [-1.259, 5.087, -3.853], [-3.782, 0.727, -3.854], [-5.038, 2.908, -3.853], [-1.259, 0.728, -3.856], [-2.522, 2.906, -3.853], [-2.515, -1.45, -3.854], [-5.036, -1.454, -2.313], [-1.259, 5.088, -2.313], [-3.777, 0.727, -2.313], [-5.036, 2.907, -2.313], [-1.259, 0.727, -2.313], [-2.518, 2.907, -2.313], [-2.518, -1.454, -2.313], [-3.777, -0.727, -1.799], [-5.036, 1.454, -1.799], [-2.518, 1.454, -1.799], [-3.777, 3.634, -1.799], [-5.036, -2.907, -1.799], [-1.259, 3.634, -1.799], [-1.259, -0.727, -1.799], [-3.777, -0.727, -0.257], [-5.036, 1.454, -0.257], [-2.518, 1.454, -0.257], [-3.777, 3.634, -0.257], [-5.036, -2.907, -0.257], [-1.259, 3.634, -0.257], [-1.259, -0.727, -0.257], [-2.518, 0.0, 0.257], [-3.777, 2.18, 0.257], [-1.259, 2.18, 0.257], [-2.518, 4.361, 0.257], [-3.777, -2.18, 0.257], [-5.036, 0.0, 0.257], [-1.259, 6.541, 0.257], [-2.518, 0.0, 1.799], [-3.777, 2.18, 1.799], [-1.259, 2.18, 1.799], [-2.518, 4.361, 1.799], [-3.777, -2.18, 1.799], [-5.036, 0.0, 1.799], [-1.259, 6.541, 1.799], [-1.259, 0.727, 2.313], [-2.518, 2.907, 2.313], [-5.036, -1.454, 2.313], [-1.259, 5.088, 2.313], [-2.518, -1.454, 2.313], [-3.777, 0.727, 2.313], [-5.036, 2.907, 2.313], [-1.259, 0.73, 3.853], [-2.523, 2.908, 3.852], [-5.034, -1.45, 3.853], [-1.267, 5.09, 3.856], [-2.522, -1.454, 3.855], [-3.78, 0.729, 3.853], [-5.039, 2.908, 3.853], [-3.781, 3.633, 4.365], [-3.776, -0.722, 4.368], [-5.037, -2.903, 4.363], [-1.266, -0.723, 4.367], [-2.519, 1.454, 4.362], [-5.04, 1.454, 4.362], [-1.262, 3.632, 4.361], [-3.787, 3.633, 5.904], [-3.777, -0.723, 5.904], [-5.039, -2.9, 5.9], [-1.262, -0.724, 5.906], [-5.044, 1.455, 5.901], [-2.526, 1.453, 5.902], [-1.266, 3.639, 5.901], [-2.518, 0.001, 6.418], [-5.035, -0.001, 6.41], [-3.782, -2.175, 6.417], [-2.531, 4.359, 6.412], [-1.267, 2.186, 6.409], [-6.3, 2.192, 6.416], [-3.786, 2.178, 6.419], [-5.031, -0.002, 7.947], [-2.518, 0.0, 7.961], [-2.523, 4.351, 7.948], [-3.776, -2.181, 7.955], [-5.039, -4.352, 7.954], [-1.264, 2.188, 7.954], [-3.78, 2.176, 7.964], [-1.261, 5.087, 8.435], [-5.035, 2.912, 8.479], [-5.033, -1.458, 8.473], [-2.522, -1.456, 8.474], [-3.766, 0.721, 8.484], [-1.267, 0.745, 8.479], [-2.532, 2.895, 8.488], [-1.257, 5.084, 9.923], [-5.029, 2.913, 10.02], [-5.037, -1.462, 10.013], [-2.52, -1.447, 10.016], [-1.26, 0.732, 10.028], [-3.771, 0.717, 10.034], [-2.526, 2.905, 10.038], [-1.272, 3.652, 10.475], [-5.046, 1.432, 10.472], [-1.229, -0.726, 10.474], [-5.024, -2.93, 10.566], [-3.802, -0.735, 10.567], [-3.765, 3.661, 10.569], [-2.518, 1.452, 10.628], [-5.088, 1.345, 11.806], [-1.137, -0.716, 11.809], [-1.328, 3.728, 11.811], [-4.972, -2.972, 11.963], [-3.859, -0.753, 11.967], [-3.757, 3.715, 11.97], [-2.518, 1.449, 12.112], [-0.793, 2.66, 13.295], [-4.422, 2.322, 13.298], [-2.324, -0.666, 13.297], [-1.254, 5.071, 15.295], [-2.511, 1.434, 15.414], [-3.773, -2.198, 15.405], [-0.4, 0.667, 17.173], [-2.907, 3.648, 17.172], [-4.236, -0.012, 17.172], [-4.59, 2.173, 18.91], [-0.835, 2.868, 18.91], [-2.112, -0.733, 18.91], [-2.513, 1.434, 20.707], [-3.772, -2.2, 20.688], [-1.254, 5.069, 20.67], [-0.394, 0.697, 22.471], [-2.931, 3.639, 22.47], [-4.211, -0.03, 22.469], [-4.568, 2.152, 24.207], [-0.863, 2.854, 24.208], [-2.109, -0.705, 24.206]]}, "structure_relaxed_in_r2scan": {"lattice_angstrom": [[-1.259, 6.541, 0.0], [-5.035, -4.361, 0.0], [-1.216, 0.702, 41.484]], "species": ["Se", "Se", "Se", "Y", "Y", "Y", "O", "O", "O", "O", "O", "O", "O", "C", "C", "C", "C", "C", "C", "C", "C", "C", "C", "C", "C", "C", "C", "C", "C", "C", "C", "C", "C", "C", "C", "C", "C", "C", "C", "C", "C", "C", "C", "C", "C", "C", "C", "C", "C", "C", "C", "C", "C", "C", "C", "C", "C", "C", "C", "C", "C", "C", "C", "C", "C", "C", "C", "C", "C", "C", "C", "C", "C", "C", "C", "C", "C", "C", "C", "C", "C", "C", "C", "C", "C", "C", "C", "C", "C", "C", "C", "C", "C", "C", "C", "C", "C", "C", "C", "C", "C", "C", "C", "C", "C", "C", "C", "C", "C", "C", "C", "C", "C", "C", "C", "C", "C", "C", "C", "C", "C", "C", "C", "C", "C", "C", "C", "C", "C", "C", "C", "C", "C", "C", "C", "C", "C", "C", "C", "C", "C", "C", "C", "C", "C", "C", "C", "C", "C", "C", "C", "C", "C", "C", "C", "C", "C", "C", "C", "C", "C", "C", "C", "C", "C", "C", "C", "O", "O", "O", "O", "O", "O", "O", "Y", "Y", "Y", "Se", "Se", "Se", "Y", "Y", "Y", "Se", "Se", "Se", "Y", "Y", "Y", "Se", "Se", "Se", "Y", "Y", "Y"], "cartesian_positions_angstrom": [[-3.795, 3.641, -15.443], [-5.053, 0.011, -15.44], [-1.273, 0.734, -15.292], [-3.166, -0.895, -13.311], [-5.208, 2.1, -13.313], [-1.746, 3.174, -13.314], [-5.04, -0.003, -12.103], [-3.694, 2.2, -11.972], [-3.812, -2.272, -11.972], [-2.588, 4.427, -11.971], [-1.205, 2.096, -11.835], [-0.104, -0.012, -11.828], [-2.479, 0.094, -11.832], [-5.031, -0.01, -10.635], [-3.745, 2.173, -10.574], [-3.781, -2.217, -10.575], [-2.532, 4.37, -10.574], [-1.239, 2.15, -10.5], [-0.015, -0.013, -10.496], [-2.503, 0.01, -10.498], [-5.03, -1.451, -10.047], [-1.262, 5.078, -10.044], [-3.787, 0.73, -10.044], [-2.518, 2.911, -10.027], [-2.527, -1.454, -10.022], [-5.034, 2.9, -10.024], [-1.259, 0.725, -9.945], [-5.032, -1.447, -8.496], [-1.255, 5.076, -8.492], [-3.792, 0.726, -8.492], [-2.52, 2.916, -8.482], [-2.528, -1.462, -8.479], [-5.032, 2.903, -8.483], [-1.262, 0.728, -8.45], [-3.786, -0.724, -7.973], [-5.039, 1.452, -7.969], [-1.256, 3.637, -7.969], [-1.26, -0.733, -7.969], [-2.53, 1.458, -7.967], [-5.032, -2.902, -7.964], [-3.781, 3.632, -7.962], [-3.776, -0.724, -6.43], [-5.039, 1.451, -6.425], [-1.26, -0.734, -6.429], [-1.259, 3.634, -6.426], [-2.525, 1.455, -6.426], [-5.037, -2.903, -6.424], [-3.779, 3.637, -6.423], [-6.297, 2.18, -5.913], [-1.263, 2.183, -5.909], [-5.035, -0.002, -5.912], [-2.517, -0.001, -5.91], [-3.78, 2.183, -5.91], [-3.779, -2.177, -5.909], [-2.518, 4.358, -5.907], [-5.038, 0.0, -4.37], [-2.521, 0.001, -4.367], [0.0, -0.002, -4.37], [-2.516, 4.359, -4.367], [-1.258, 2.18, -4.367], [-3.776, -2.18, -4.368], [-3.78, 2.18, -4.369], [-5.034, -1.452, -3.855], [-1.259, 5.087, -3.853], [-3.78, 0.727, -3.854], [-5.037, 2.906, -3.854], [-1.258, 0.725, -3.856], [-2.519, 2.905, -3.855], [-2.516, -1.454, -3.855], [-5.036, -1.454, -2.313], [-1.259, 5.088, -2.313], [-3.777, 0.727, -2.313], [-5.036, 2.907, -2.313], [-1.259, 0.727, -2.313], [-2.518, 2.907, -2.313], [-2.518, -1.454, -2.313], [-3.777, -0.727, -1.799], [-5.036, 1.454, -1.799], [-2.518, 1.454, -1.799], [-3.777, 3.634, -1.799], [-5.036, -2.907, -1.799], [-1.259, 3.634, -1.799], [-1.259, -0.727, -1.799], [-3.777, -0.727, -0.257], [-5.036, 1.454, -0.257], [-2.518, 1.454, -0.257], [-3.777, 3.634, -0.257], [-5.036, -2.907, -0.257], [-1.259, 3.634, -0.257], [-1.259, -0.727, -0.257], [-2.518, 0.0, 0.257], [-3.777, 2.18, 0.257], [-1.259, 2.18, 0.257], [-2.518, 4.361, 0.257], [-3.777, -2.18, 0.257], [-5.036, 0.0, 0.257], [-1.259, 6.541, 0.257], [-2.518, 0.0, 1.799], [-3.777, 2.18, 1.799], [-1.259, 2.18, 1.799], [-2.518, 4.361, 1.799], [-3.777, -2.18, 1.799], [-5.036, 0.0, 1.799], [-1.259, 6.541, 1.799], [-1.259, 0.727, 2.313], [-2.518, 2.907, 2.313], [-5.036, -1.454, 2.313], [-1.259, 5.088, 2.313], [-2.518, -1.454, 2.313], [-3.777, 0.727, 2.313], [-5.036, 2.907, 2.313], [-1.258, 0.728, 3.854], [-2.518, 2.906, 3.854], [-5.035, -1.454, 3.853], [-1.258, 5.086, 3.857], [-2.519, -1.453, 3.853], [-3.773, 0.729, 3.854], [-5.035, 2.909, 3.856], [-3.775, 3.634, 4.37], [-3.776, -0.725, 4.368], [-5.036, -2.905, 4.371], [-1.259, -0.727, 4.37], [-2.515, 1.454, 4.371], [-5.033, 1.453, 4.37], [-1.258, 3.631, 4.371], [-3.78, 3.63, 5.911], [-3.775, -0.726, 5.91], [-5.034, -2.904, 5.911], [-1.258, -0.725, 5.915], [-5.036, 1.456, 5.912], [-2.518, 1.453, 5.912], [-1.262, 3.633, 5.914], [-2.516, 0.002, 6.433], [-5.032, -0.0, 6.425], [-3.776, -2.18, 6.428], [-2.524, 4.358, 6.428], [-1.26, 2.18, 6.426], [-6.293, 2.188, 6.429], [-3.776, 2.177, 6.429], [-5.029, -0.006, 7.965], [-2.516, 0.001, 7.977], [-2.519, 4.356, 7.967], [-3.773, -2.181, 7.967], [-5.037, -4.353, 7.969], [-1.263, 2.183, 7.969], [-3.772, 2.177, 7.972], [-1.257, 5.089, 8.456], [-5.029, 2.913, 8.492], [-5.034, -1.462, 8.487], [-2.521, -1.452, 8.486], [-3.768, 0.726, 8.498], [-1.265, 0.744, 8.495], [-2.524, 2.9, 8.5], [-1.258, 5.09, 9.951], [-5.029, 2.911, 10.036], [-5.035, -1.46, 10.031], [-2.52, -1.448, 10.025], [-1.257, 0.734, 10.047], [-3.766, 0.725, 10.05], [-2.523, 2.906, 10.051], [-1.276, 3.665, 10.506], [-5.051, 1.445, 10.505], [-1.245, -0.716, 10.505], [-5.026, -2.917, 10.586], [-3.808, -0.72, 10.579], [-3.772, 3.672, 10.584], [-2.523, 1.465, 10.643], [-5.078, 1.362, 11.838], [-1.151, -0.719, 11.838], [-1.308, 3.722, 11.842], [-4.962, -2.972, 11.982], [-3.858, -0.751, 11.975], [-3.741, 3.725, 11.98], [-2.511, 1.458, 12.111], [-0.786, 2.638, 13.321], [-4.4, 2.355, 13.319], [-2.35, -0.646, 13.319], [-1.26, 5.081, 15.292], [-2.518, 1.444, 15.443], [-3.774, -2.183, 15.447], [-0.395, 0.671, 17.189], [-2.898, 3.653, 17.188], [-4.235, 0.008, 17.19], [-4.576, 2.177, 18.955], [-0.819, 2.87, 18.955], [-2.089, -0.731, 18.961], [-2.529, 1.448, 20.76], [-3.765, -2.192, 20.74], [-1.224, 5.071, 20.719], [-0.406, 0.708, 22.52], [-2.935, 3.648, 22.526], [-4.213, -0.019, 22.526], [-4.554, 2.15, 24.295], [-0.854, 2.866, 24.296], [-2.098, -0.695, 24.294]]}}], "notes_on_the_results": {"notes": ["the search could add or remove atoms at the chemical potentials given, as if from a reservoir, and the interface energy includes what that gained; had the two crystals been their only source, with pure elements left over, the same cells would give −4.49 J/m², or less if those elements reacted in turn"]}, "run_times": ["structure search with the learned potential PET-MAD, 2 runs (195 atoms): 1,215 to 1,233 s each on 16 vCPUs (AMD EPYC).", "r²SCAN relaxation in our DFT code, 2 runs (195 atoms): 123 to 173 s each on 16 vCPUs (AMD EPYC, Intel Xeon).", "r²SCAN single point in our DFT code, 2 runs (195 atoms): 691 to 748 s each on 16 vCPUs (AMD EPYC)."]}